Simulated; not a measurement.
{"formula": "WB2", "space_group": "P6_3/mmc", "property": "optical response and colour of a metal", "method": {"name": "r²SCAN", "program": "dft", "known_error": "In our tests on 21 metals, its reflectance near 633 nm missed the measured one by 4 percentage points in the median, but by 19 to 28 in copper, TiN and AuAl₂, and in an earlier test by 38 in VN."}, "notes": ["The spectrum is that of independent particles, without local fields or spin–orbit coupling. The free electrons' damping isn't calculated, but taken as 0.1 eV. The transitions between bands are smeared by 0.1 eV, and their lifetimes, which would smooth peaks and dips, are left out.", "A reflectance is a flat surface's at normal incidence, and the colour is that of its mirror reflection in daylight. They and ε are means over polarisations. The film is free-standing and has that mean ε, and the sunlight is AM1.5G. The sphere is far smaller than the wavelength, and a value for a range is a mean over photon energy.", "The lowest plasmon is taken as the first energy at which ε₁ rises through zero with an ε₂ under 2, or under 5 if that zero is sharp.", "The remaining notes are on the crystal's structure and ground state.", "A crystal with this formula and space group has been made, but this one began from another, predicted structure, and needn't have the same arrangement of atoms."], "values": {"unscreened_plasma_energy_of_free_electrons_eV": 3.49, "least_unscreened_plasma_energy_over_polarisations_eV": 2.92, "polarisation_of_plasmon_and_onset": "along c", "lowest_plasmon_eV": null, "interband_onset_eV": null, "reflectance_percent": {"450 nm": 46, "550 nm": 53, "633 nm": 53, "650 nm": 53}, "permittivity_at_633_nm": {"ε1": 9.7, "ε2": 29}, "interband_ε2": {"0.5 eV": 39, "0.75 eV": 23, "1 eV": 22, "1.25 eV": 21, "1.5 eV": 22, "2 eV": 28, "3 eV": 13, "5 eV": 8.7}, "colour_CIELAB": {"L*": 78, "a*": -2, "b*": 6, "C*": 6}, "sunlight_absorbed_by_an_opaque_piece_percent": 49, "daylight_through_a_10_nm_film_percent": 18, "width_of_hyperbolic_range_eV": 0.0, "absorption_of_a_small_sphere_in_water_um2_per_um3": {"400 to 700 nm": 12, "700 to 1350 nm": 4.4}, "mean_interband_ε2_from_800_to_2500_nm": 24}, "structure": {"cell": {"a": 2.924, "c": 7.721}, "sites": [["W", "2c", "1/3", "2/3", 0.25], ["B", "4f", "1/3", "2/3", 0.5406]], "relaxed_in": "r²SCAN", "starting_structure": "a calculated one from the Open Quantum Materials Database"}, "ground_state": {"method": "r²SCAN", "program": "dft", "energy_above_hull_meV_per_atom": 0, "magnetic_order": "none"}, "notes_on_the_results": {"notes": ["The free electrons' plasma energy is 3.49 eV (2.9 across c and 4.4 along c). The plasmon is given for light polarised along c, where the crystal conducts best. That polarisation's ε₁ first rises through zero at 0.70 eV, but with an ε₂ of 38 that is too damped to count as a plasmon. That polarisation has no plasmon up to 24 eV.", "Up to 8 eV, the mean ε₂ of the transitions between bands has local peaks of 28 at 2.0 eV and 16 at 5.4 eV. For light polarised along c, the ε₂ of the transitions between bands is already over 1 at 0.3 eV, the lowest energy that is looked at, so no onset is given.", "At 633 nm, by axis, ε is 8.9 + 18i across c and 11 + 49i along c. Depending on the polarisation, it reflects 47% across c and 64% along c, a contrast of 17 points.", "Between 0.5 and 5 eV, a small sphere of it in water absorbs with its most prominent peak at 4.68 eV, where its cross-section for each volume is 29 μm² per μm³ and ε is −0.53 + 9.8i for the polarisation that absorbs most. The sphere's plasmon needs ε₁ near −3.5 and a small ε₂.", "From 2.10 eV to 4.76 eV, ε₁ is negative for one polarisation and positive for another, and that is the widest of several such stretches. But to count as hyperbolic it has to be larger in size than ε₂ in both, and no such range is 0.05 eV wide. Within that stretch it comes nearest at 2.71 eV, where ε is 3.8 + 12i across c and −7.0 + 21i along c."]}, "run_times": {"this_property": ["r²SCAN single point with independent-particle optics (6 atoms, 1,350 k-points, 31 empty bands): 6.6 min on 4 vCPUs (AMD EPYC)."]}}